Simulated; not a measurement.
{"formula": "C12H8CdN8S2", "space_group": "P-1", "property": "pair of antisites", "of": {"defect": "N and S on each other's sites", "ends_as": "another defect, in which an exchanged atom lies far from the site that it was given", "charge": 0}, "method": {"name": "r²SCAN+rVV10 supercell, relaxed in a fixed cell", "program": "dft", "known_error": "It wasn't checked against measurement; in our tests larger cells changed it by up to 0.52 eV, and may change it by more where the two atoms aren't neighbours or leave their sites."}, "notes": ["Two nearby atoms of unlike elements, from among N and S, were exchanged in a supercell of 124 atoms that repeats every 11.4 Å, and all atoms were relaxed in the fixed cell.", "Only the neutral defect was calculated, though in a crystal with a gap a charged one may cost less.", "An element's sites are numbered in the order in which the structure lists them.", "The remaining notes are on the crystal's structure and ground state.", "The gap in r²SCAN+rVV10 is typically 20 to 30% too narrow, by our tests."], "values": {"energy_to_exchange_two_nearby_atoms_eV": 0.48}, "structure": {"cell": {"a": 5.491, "b": 7.176, "c": 9.363, "alpha": 94.81, "beta": 102.77, "gamma": 94.49}, "sites": [["Cd", "1a", 0, 0, 0], ["C", "2i", 0.0624, 0.796, 0.4357], ["C", "2i", 0.252, 0.1771, 0.7438], ["C", "2i", 0.3076, 0.3817, 0.4044], ["C", "2i", 0.3489, 0.3765, 0.5558], ["C", "2i", 0.4376, 0.7729, 0.9123], ["C", "2i", 0.459, 0.5065, 0.3486], ["N", "2i", 0.0513, 0.088, 0.7701], ["N", "2i", 0.1499, 0.8949, 0.3439], ["N", "2i", 0.1899, 0.2541, 0.6148], ["N", "2i", 0.3837, 0.1413, 0.107], ["H", "2i", 0.1716, 0.7556, 0.5371], ["H", "2i", 0.1632, 0.2872, 0.3294], ["H", "2i", 0.4407, 0.1859, 0.81], ["H", "2i", 0.4276, 0.5108, 0.2307], ["S", "2i", 0.1883, 0.6554, 0.9389]], "relaxed_in": "r²SCAN+rVV10", "starting_structure": "a measured one from the Crystallography Open Database"}, "ground_state": {"method": "r²SCAN+rVV10", "program": "dft", "energy_above_hull_meV_per_atom": 263, "magnetic_order": "none"}, "notes_on_the_results": {"notes": ["The cheapest pair is N4–S (2.80 Å), whose exchange takes 0.48 eV.", "The exchanged S ends 0.7 Å from the site that it was given, so the energy is that of what the swap turns into, and not of a plain pair of antisites. The distances that shorten by 0.4 Å or more, to under 3.6 Å, are 1 C–N from 1.63 to 1.18 Å, 1 H–S from 3.65 to 2.90 Å, 1 H–N from 2.84 to 2.39 Å, 1 N–N from 3.68 to 3.22 Å, 1 H–S from 3.94 to 3.35 Å, 1 C–H from 3.54 to 3.07 Å and 1 more, which may include new bonds. In all, 1 S and 1 H move by 0.6 to 0.7 Å.", "The crystal's gap in r²SCAN+rVV10 is 3.43 eV, and the swap leaves no level deep in it, and no free electrons or holes.", "A learned potential (PET-OMat) gave DFT its first guess, and found no other low minimum by pushing the atoms around this pair, leaving aside any in which it goes back. Further pairs were relaxed only with that potential, which puts N2–S (4.58 Å), N2–S (4.09 Å), N1–S (3.66 Å) and 4 more higher, though it can misrank them. The relaxation kept any symmetry that the pair has, which may be all that stops its atoms from going back."]}, "run_times": {"this_property": ["The learned potential PET-OMat, relaxations of a supercell with an antisite pair (124 atoms, 8 defect positions): 6.8 min on 16 vCPUs (AMD EPYC).", "r²SCAN+rVV10 relaxation in a fixed cell, 2 runs (124 atoms, 4 k-points): 29 s (7 steps) and 39 s (8 steps) on 16 vCPUs (AMD EPYC).", "r²SCAN+rVV10 single point, 4 runs: from 8 s (31 atoms, 48 k-points) to 32 s (124 atoms, 12 k-points) on 16 vCPUs (AMD EPYC), summing to 1.7 min.", "r²SCAN+rVV10 single point (31 atoms, 16 k-points): 15 s on 4 vCPUs (AMD EPYC).", "Together these used 2.6 vCPU-hours.", "Its runs, timed or not, include those on the perfect crystal."]}}